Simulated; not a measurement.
{"formula": "ThNi2Ge2", "space_group": "I4/mmm", "property": "band gap", "method": {"name": "HSE06, without phonons or spin–orbit coupling", "program": "dft", "known_error": "In our tests HSE06 closed several narrow gaps, of up to 0.3 eV, and an optical one of 0.75 eV. A zero can also be false where the real crystal has a lower symmetry."}, "notes": ["The remaining notes are on the crystal's structure and ground state.", "A real form can lie above another if it is made at high pressure or temperature. DFT can also misrank two forms, as r²SCAN puts rutile above anatase, and hcp Co above bcc."], "caution": "The crystal's structure or ground state is in some doubt; see the notes after the results.", "values": {"band_gap_eV": 0.0, "band_gap_with_spin_orbit_eV": null}, "structure": {"cell": {"a": 4.167, "c": 9.649}, "sites": [["Th", "2a", 0, 0, 0], ["Ni", "4d", 0, 0.5, 0.25], ["Ge", "4e", 0, 0, 0.3667]], "relaxed_in": "r²SCAN", "starting_structure": "a calculated one from the Materials Project"}, "ground_state": {"method": "r²SCAN", "program": "dft", "energy_above_hull_meV_per_atom": 21, "band_gap_eV": 0.0, "band_gap_with_spin_orbit_eV": 0.0, "magnetic_order": "none"}, "notes_on_the_results": {"notes": ["HSE06 with spin–orbit coupling wasn't run, since so plain a metal would have no gap with it either.", "The remaining notes are on the crystal's structure and ground state.", "The crystal lies 21 meV per atom above another structure of this formula, one built by analogy with a form of ThPt₂Ge₂, in space group P4/nmm."]}, "run_times": {"this_property": ["HSE06 single point with band energies (5 atoms, 243 k-points, bands at 10 k-points): 2.0 min on 16 vCPUs (Intel Xeon)."]}}